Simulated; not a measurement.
{"formula": "Na2Sn3Te6", "space_group": "C2/m", "property": "plasma frequency and Fermi velocity", "method": {"name": "r²SCAN+rVV10", "program": "The DFT code and BoltzTraP2 26.3.1", "known_error": "In our tests on 28 metals, its plasma frequencies missed the measured ones by 13% in the median and were mostly too high, most of all in the magnets Fe and FeSn, at 1.7 and 2.6 times the measured."}, "notes": ["BoltzTraP2 interpolated the bands from 1288 irreducible k-points. The sums over the Fermi surface are at 300 K, without spin–orbit coupling. The plasma frequency is Drude's, unscreened. All electrons are taken to have one mean free path λ, which isn't calculated. Correlations that make electrons heavier are left out."], "values": {"plasma_frequency_eV": 3.05, "rms_fermi_velocity_1e5_m_per_s": 5.37, "resistivity_times_mean_free_path_1e-16_ohm_m2": 30.5, "lowest_plasma_frequency_eV": 1.82, "highest_plasma_frequency_eV": 3.51, "resistivity_times_mean_free_path_along_best_axis_1e-16_ohm_m2": 23.5, "resistivity_times_mean_free_path_along_worst_axis_1e-16_ohm_m2": 72.0}, "structure": {"cell": {"a": 7.337, "b": 12.658, "c": 7.977, "beta": 107.97}, "sites": [["Na", "4g", 0, 0.1648, 0], ["Sn", "2c", 0, 0, 0.5], ["Sn", "4h", 0, 0.3282, 0.5], ["Te", "4i", 0.2593, 0, 0.2733], ["Te", "8j", 0.2462, 0.1649, 0.7323]], "relaxed_in": "r²SCAN+rVV10", "starting_structure": "a calculated one from the Alexandria database"}, "ground_state": {"method": "r²SCAN+rVV10", "program": "dft", "energy_above_hull_meV_per_atom": 34, "magnetic_order": "none"}, "notes_on_the_results": {"notes": ["The plasma frequency is 3.51 eV along a, 3.50 along b and 1.82 normal to the ab plane, with a root mean square of 3.05. On their own k-mesh, these sums have 0.39 states per eV and atom at the Fermi level.", "The resistivity times λ is 23.5 × 10⁻¹⁶ Ω m² along a, 23.9 along b and 72.0 normal to the ab plane, with a harmonic mean of 30.5."]}, "run_times": {"this_property": ["r²SCAN+rVV10 single point with band energies, 7 runs (11 atoms, 160 k-points): from 22 s (bands at 72 k-points) to 86 s (bands at 1,288 k-points) on 16 vCPUs (Intel Xeon), summing to 5.3 min.", "BoltzTraP2, band interpolation and Boltzmann transport, 4 runs (11 atoms, 3 bands): from 2 s (185 irreducible k-points) to 7 s (1,288 irreducible k-points) on 4 vCPUs (AMD EPYC), summing to 15 s.", "Together these used 87 vCPU-minutes."]}}